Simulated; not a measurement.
{"fragment": "Al(N(CH3)2)(CH3)2", "formula": "AlC4H12N", "face": "Al₃Sc(111)", "about": "Part of a network of reactions for the thermal atomic layer deposition of Al3Sc on itself. The slab was cut from the crystal at rev-vdW-DF2's lattice (a = 4.094 Å), and is 7.3 Å thick, with its lowest 50% of atoms held and Al and Sc outermost. In rev-vdW-DF2 it had the lowest surface energy of 9 endings of 5 low-index faces that aren't polar, each in its smallest cell, at chemical potentials midway between those of the film's equilibria with its two neighbouring solids. In rev-vdW-DF2's tests of this slab with Cl, CO and an adatom, a finer k-mesh than the energies' moved an energy of adsorption by up to 0.03 eV (2.3%), a wider cell (where the site was the same) by 0.04 eV (2.8%), and more held layers by 0.11 eV (7.6%), where the percentages are of those energies' mean size.", "method": "Plane-wave PAW DFT. rev-vdW-DF2 made the structures and vibrations, from starts that learned potentials proposed, and r²SCAN+rVV10, optB88-vdW and RPBE are single points on those structures. optB88-vdW is close kin to rev-vdW-DF2, so their agreement shows little, and RPBE has no dispersion, so it binds large fragments too weakly. A star marks what is adsorbed. Each fragment is alone in its cell on a clean face, where a film that grows is crowded and rough. Energies are electronic, with no zero-point energy unless they say so. The slab is Al48Sc16, with its lowest 32 atoms held, in a cell of 1.16 nm² by 25 Å, with a dipole correction. Its k-mesh is 2×2 shifted for structures and 3×3 shifted for energies, which are extrapolated from a Gaussian smearing of 0.2 eV. Each energy had a search for lower electronic states. rev-vdW-DF2's also tested for a magnet, and the other methods have spin only where it found one. Free molecules and solids were relaxed in rev-vdW-DF2 too, in cells and meshes of their own, and each method has one cutoff for them and the slab. Atoms count as bonded within 1.22 times the sum of their covalent radii plus 0.1 Å, and hollows of different stacking aren't told apart. Wavenumbers are with the slab held still, so by the reduced mass the stretch of a bond to one of its atoms is too low, by up to about half where that atom is much the lighter.", "search": "The learned potential PET-MAD relaxed 112 starts, which were made by docking it at random sites. It then tried 96 changes to the lowest. Another learned potential relaxed 144 more starts. DFT relaxed 5 of the proposed structures.", "known_errors": ["Against 9 binding energies of H, O and small molecules on Ru, Rh and Ir, derived from measurements, the mean absolute error was 0.33 eV (29% of the mean size) in rev-vdW-DF2, 0.49 (43%) in r²SCAN+rVV10, 0.33 (29%) in optB88-vdW and 0.29 (25%) in RPBE. In rev-vdW-DF2, all of them were too strong. RPBE's error is mostly that of NH₃ and two alkanes, which it binds too weakly or not at all. In rev-vdW-DF2, 7 differences between them of over 0.2 eV (0.61 on average) were 25% off, and 100% had the right sign. So rev-vdW-DF2 missed our pass mark (0.2 eV and 25%, with differences under 50% off and 85% right in sign). Trends between faces are barely tested. No measured case had a halogen, a precursor or a large ligand, or was on Mo or a compound.", "In all 26 whole reactions that were checked against tabulated enthalpies (of metal halides, carbonyls and RuO₄), all four methods put the way from the gaseous precursor to the film too far uphill, by a mean 1.6 to 1.9 eV a molecule (47% to 57% of the mean size). Their spread doesn't show this error, and how it's shared among the steps is unknown.", "A random 75 early fragments were searched again, about three times as hard and from another seed. In rev-vdW-DF2 that found a state over 0.1 eV lower (3% of a mean formation energy) in 6 of them, by at most 0.8 eV. The larger ones among them had had about 50 to 65 starts on PET-MAD, where later ones have 112."], "first_starts_that_became_something_else_on_PET-MAD": {"Al(N(CH3)2)(CH3)* + CH3*": 1}, "adsorption_energy_eV": {"reaction": "Al(N(CH3)2)(CH3)2(g) → Al(N(CH3)2)(CH3)2*", "rev-vdW-DF2": -1.65, "r²SCAN+rVV10": -1.77, "optB88-vdW": -1.71, "RPBE": -0.4, "range": "1.37 eV, 99% of their mean size (0.12 eV without RPBE)", "signs": "agree"}, "formation_energy_eV": {"reaction": "Al(solid) + 4 CH4(g) + NH3(g) → Al(N(CH3)2)(CH3)2* + 3.5 H2(g)", "rev-vdW-DF2": 1.19, "r²SCAN+rVV10": 1.44, "optB88-vdW": 0.9, "RPBE": 3.0, "range": "2.10 eV, 129% of their mean size (0.54 eV without RPBE)", "signs": "agree"}, "desorption": {"about": "Whole, by detailed balance with an ideal gas, assuming that every collision sticks with no barrier, on 15 sites a nm². It may react sooner. The adsorbate's atoms vibrate harmonically on a rigid slab, with imaginary modes and those under 50 cm⁻¹ raised to that, which understates the entropy of what is loosely bound.", "°C": [200, 300, 400], "rev-vdW-DF2_zero_point_change_on_adsorbing_eV": 0.04, "free_energy_of_adsorption_at_10_Pa_eV": {"rev-vdW-DF2": [-0.13, 0.17, 0.48], "r²SCAN+rVV10": [-0.25, 0.06, 0.36], "optB88-vdW": [-0.19, 0.12, 0.42]}, "log10_rate_constant_per_s": {"rev-vdW-DF2": [2.5, 5.4, 7.4], "r²SCAN+rVV10": [1.2, 4.4, 6.5], "optB88-vdW": [1.9, 4.9, 7.0], "range": [1.3, 1.0, 0.9]}, "unbound_at_this_structure_or_too_weakly_bound_for_a_rate_in": ["RPBE"]}, "in_rev-vdW-DF2": {"bonded": "Al to 2 Al and 1 Sc; C to 1 Sc; N to 1 Al", "bonds_to_the_slab_Å": {"Al1–Al(s)": [2.75, 2.88], "Al1–Sc(s)": [3.0], "C6–Sc(s)": [2.75], "N14–Al(s)": [2.05]}, "own_bonds_Å": {"Al1–C2": 1.98, "Al1–C6": 2.01, "Al1–N14": 1.98, "C10–N14": 1.48, "N14–C15": 1.48}, "bader_charge_e": -0.43, "bader_charges_e": {"Al1": 2.02, "C2": -0.7, "C6": -0.76, "C10": 0.3, "N14": -1.5, "C15": 0.3}, "work_function_eV": {"clean": 4.43, "with_it": 3.96}, "d_band_centre_of_the_bonded_atoms_when_clean_eV": 1.95, "largest_move_of_a_slab_atom_Å": 0.38, "wavenumbers_cm-1": "64 81 84 109 140 153 165 175 183 194 208 235 265 277 295 318 436 483 542 581 597 639 660 694 889 1018 1074 1092 1131 1172 1200 1220 1345 1381 1395 1398 1402 1408 1418 1434 1435 1450 2789 2867 2886 2914 2931 2933 2937 2983 2987 2992 2996 3001", "poses_and_their_eV_above_it_on_the_structures_mesh": [["Al to 2 Al and 1 Sc; C to 1 Sc; N to 1 Al", 0.0], ["Al to 2 Al and 1 Sc; N to 1 Sc", 0.07]], "structure_Å": "Al1 0.00 0.00 2.34; C2 -1.37 0.68 3.59; H3 -2.36 0.23 3.44; H4 -1.08 0.49 4.64; H5 -1.48 1.77 3.48; C6 1.83 0.77 2.64; H7 2.70 0.82 1.95; H8 2.23 0.18 3.49; H9 1.68 1.80 3.00; C10 -0.98 -2.64 3.04; H11 -0.98 -2.47 4.13; H12 -1.93 -2.26 2.63; H13 -0.94 -3.73 2.86; N14 0.17 -1.97 2.41; C15 1.40 -2.47 3.06; H16 1.48 -3.57 2.94; H17 1.38 -2.25 4.15; H18 2.29 -2.02 2.62; Sc(s) 1.66 0.53 -0.09; Al(s) -1.23 0.47 -0.07; Al(s) 0.21 -2.09 0.37"}, "run_times": ["a search for a fragment's poses with the learned potential PET-MAD (82 atoms): 830 s on 16 vCPUs (AMD EPYC).", "relaxations with a learned potential, and not DFT (82 atoms): 34 s on one shared H100.", "rev-vdW-DF2 relaxation of a slab, 6 runs (64 to 82 atoms): 17 to 131 s each on 16 vCPUs (AMD EPYC).", "rev-vdW-DF2 single point on a slab, with a search for lower electronic states, 3 runs (64 to 82 atoms): 14 to 204 s each on 16 vCPUs (AMD EPYC).", "r²SCAN+rVV10 single point on a slab, with a search for lower electronic states, 2 runs (64 to 82 atoms): 59 to 111 s each on 16 vCPUs (AMD EPYC, Intel Xeon).", "optB88-vdW single point on a slab, with a search for lower electronic states, 2 runs (64 to 82 atoms): 23 to 51 s each on 16 vCPUs (AMD EPYC).", "RPBE single point on a slab, with a search for lower electronic states, 2 runs (64 to 82 atoms): 12 to 23 s each on 16 vCPUs (AMD EPYC).", "rev-vdW-DF2 force constants of an adsorbate by finite differences in the DFT code, 3 runs (82 atoms): 279 to 511 s each on 16 vCPUs (AMD EPYC)."]}